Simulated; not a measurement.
{"formula": "FePS3", "space_group": "P-1", "property": "magnetocrystalline anisotropy and orbital moments", "method": {"name": "r²SCAN with spin–orbit coupling, by second variation with a local stand-in for r²SCAN's exchange–correlation kernel in the spins' response", "program": "dft", "known_error": "On insulators with first-row d³ or high-spin d⁵ ions in our tests, it missed the measured anisotropy by up to 0.35 meV per magnetic atom."}, "notes": ["These values belong to the calculated collinear order, which may well not be the real one, and another order would have others.", "Orbital moments are means over a site's atoms, within atomic spheres, in second variation, and positive where parallel to the atom's spin.", "The finest k-mesh has 480 points, with 209 empty bands and a smearing of 0.05 eV.", "An element's sites are numbered as they come in the structure.", "The remaining notes are on the crystal's structure and ground state.", "r²SCAN's large moments can open a gap in a chalcogenide or pnictide of Fe, Co or Ni that is really a metal, as FeSe is, though a real gap may also be over twice as wide.", "r²SCAN+rVV10 can choose the wrong magnetic order, or give one to a crystal that really has none."], "caution": "Some of these results are doubtful; see the notes after them.", "structure": {"cell": {"a": 5.841, "b": 5.86, "c": 6.719, "alpha": 72.43, "beta": 82.34, "gamma": 61.43}, "sites": [["Fe", "2i", 0.1376, 0.1348, 0.4997], ["P", "2i", 0.4894, 0.4521, 0.6705], ["S", "2i", 0.1532, 0.4265, 0.7379], ["S", "2i", 0.1791, 0.9086, 0.2397], ["S", "2i", 0.4939, 0.7641, 0.7386]], "relaxed_in": "r²SCAN+rVV10", "starting_structure": "a measured one from the Crystallography Open Database"}, "values": {"anisotropy_constant_MJ_per_m3": 0.17, "anisotropy_energy_meV_per_magnetic_atom": 0.1, "easy_axis": "[−0.09 −0.28 1]", "hard_axis": "[0.84 1 0.03]", "direction_is_clear_of_the_known_error": false, "orbital_moments_μB": {"spins along [−0.09 −0.28 1]": {"Fe": 0.055}, "spins along [1 −0.96 0.08]": {"Fe": 0.048}}}, "ground_state": {"method": "r²SCAN+rVV10", "program": "dft", "energy_above_hull_meV_per_atom": 9, "magnetic_order": "antiferromagnetic"}, "notes_on_the_results": {"notes": ["In the calculated order, spins are parallel out to 3.74 Å, and opposed in all of the Fe–Fe pairs at 3.79 Å. The real crystal's pattern can be another.", "Spin–orbit coupling is added to the collinear state by second variation. In r²SCAN the spin moments within atomic spheres are Fe ±3.43, S3 ±0.06, S2 ±0.08 μB. Without spin–orbit coupling, and on a rough k-mesh, the gap is about 0.8 eV.", "The easiest direction comes out as [−0.09 −0.28 1]. Spins along [1 −0.96 0.08] cost 0.105 meV per magnetic atom more, and along [0.84 1 0.03], the hardest, 0.557. The barrier between the first two is K = 0.174 MJ/m³. In our tests on insulators semilocal functionals have missed by as much as this K, so which direction is easiest is in some doubt.", "In meV per magnetic atom, the energy along [1 −0.96 0.08] less that along [−0.09 −0.28 1] is made of +0.083 from spin–orbit coupling in second variation and +0.021 from the dipolar fields of every atom's moment, an anion's too (without a sample's shape). Half the change in each element's spin–orbit energy is Fe +0.099, P +0.001, S −0.019. That splits what two elements cause together equally between them, and would add up to the first part if second order were exact.", "The anisotropy is for 0 K, and includes the dipolar energy. We haven't tested the orbital moments against measurements. The anisotropy belongs to the distorted crystal, and can be quite different in space group C2/m, with which the relaxation began.", "The remaining notes are on the crystal's structure and ground state.", "The crystal's relaxation began in space group C2/m with 10 atoms in the primitive cell, and didn't keep that symmetry."]}, "run_times": {"this_property": ["r²SCAN single point with force-theorem magnetic anisotropy, 2 runs (20 atoms, 60 k-points, spin-polarised): 79 s and 6.2 min (480-point k-mesh for the non-self-consistent bands) on 16 vCPUs (AMD EPYC).", "pymatgen, Ewald sums of magnetic dipoles: 1 s on 4 vCPUs (Intel Xeon).", "Together these used 2.0 vCPU-hours."]}}